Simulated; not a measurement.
{"formula": "VMoO5", "space_group": "Cm", "property": "electric field gradients and quadrupole couplings", "method": {"name": "r²SCAN+U (U = 1 eV on V and 2.7 eV on Mo)", "program": "dft", "known_error": "In our tests on 74 crystals, none a known magnet or with a U, 83 quadrupole couplings lay typically 10% from the measured ones, but small ones can be far off, and in four salts with nearly degenerate d orbitals Fe's Mössbauer splittings were mostly 1.6 to 3 times too large."}, "notes": ["The gradients are for atoms at rest. Vzz is the tensor's principal value of largest size. A coupling is the size of eQVzz/h, for the isotope's tabulated quadrupole moment Q (Stone, IAEA, INDC(NDS)-0833, 2021). A site's number counts its element's sites in the structure's order.", "The gradients are those of the magnetic state, whose order, uneven filling of the orbitals or slight distortion can give a site a gradient or an asymmetry that the structure's symmetry forbids. Where it makes a site's atoms differ, the largest is given. An NQR line leaves out the hyperfine field of that order, which would split it.", "The remaining notes are on the crystal's structure and ground state.", "r²SCAN+U can choose the wrong magnetic order, or give one to a crystal that really has none.", "A U can give moments to a compound with one d electron that really has none, as it does the metal SrVO₃, and VO₂, whose ions really pair."], "caution": "Some of these results are doubtful; see the notes after them.", "values": {"sites": {"V": {"Vzz_1e21_V_per_m2": 4.16, "asymmetry": 0.83, "Vzz_axis": "at 28° to its shortest bond (to O)", "isotope": "51V", "quadrupole_coupling_size_MHz": 5.23, "highest_NQR_line_MHz": 1.04}, "Mo": {"Vzz_1e21_V_per_m2": 9.9, "asymmetry": 0.87, "isotope": "95Mo", "quadrupole_coupling_size_MHz": 5.26, "highest_NQR_line_MHz": 1.42}, "O1": {"Vzz_1e21_V_per_m2": -3.39, "asymmetry": 0.35, "isotope": "17O", "quadrupole_coupling_size_MHz": 2.1, "highest_NQR_line_MHz": 0.616}, "O2": {"Vzz_1e21_V_per_m2": -2.56, "asymmetry": 0.87, "isotope": "17O", "quadrupole_coupling_size_MHz": 1.58, "highest_NQR_line_MHz": 0.428}, "O3": {"Vzz_1e21_V_per_m2": -6.7, "asymmetry": 0.01, "isotope": "17O", "quadrupole_coupling_size_MHz": 4.15, "highest_NQR_line_MHz": 1.24}, "O4": {"Vzz_1e21_V_per_m2": 5.85, "asymmetry": 0.21, "isotope": "17O", "quadrupole_coupling_size_MHz": 3.62, "highest_NQR_line_MHz": 1.08}, "O5": {"Vzz_1e21_V_per_m2": 2.14, "asymmetry": 0.59, "isotope": "17O", "quadrupole_coupling_size_MHz": 1.33, "highest_NQR_line_MHz": 0.375}}}, "structure": {"cell": {"a": 9.396, "b": 3.748, "c": 6.48, "beta": 131.94}, "sites": [["V", "2a", 0, 0, 0], ["Mo", "2a", 0.1272, 0, 0.675], ["O", "2a", 0.0494, 0, 0.3445], ["O", "2a", 0.2147, 0, 0.1134], ["O", "2a", 0.4149, 0, 0.9339], ["O", "2a", 0.6853, 0, 0.7521], ["O", "2a", 0.916, 0, 0.619]], "relaxed_in": "r²SCAN+U (U = 1 eV on V and 2.7 eV on Mo)", "starting_structure": "a calculated one from the Materials Project"}, "ground_state": {"method": "r²SCAN+U", "program": "dft", "energy_above_hull_meV_per_atom": 64, "magnetic_order": "antiferromagnetic"}, "notes_on_the_results": {"notes": ["By Löwdin's projections, V's d orbitals hold 3.22 electrons, and dxy + dx²−y² − (dxz + dyz)/2 − dz² is +0.25, with z along the axis of Vzz. These counts move charge from anions to cations, so they compare only between sites with like neighbours, and to about 0.03 electron. A positive imbalance makes Vzz more positive, but uneven p orbitals, which aren't counted, often outweigh it.", "Where the asymmetry is near 1, Vzz's sign and axis say little.", "The remaining notes are on the crystal's structure and ground state.", "The crystal lies 64 meV per atom above another structure of this formula, one from our own calculations in space group P4/n.", "Another structure of this formula, one from the Materials Project in space group P4/n, lies 45 meV per atom below the crystal.", "The electrons with a U may settle in several states, and this is the lowest that a search found in this cell."]}, "run_times": {"this_property": ["r²SCAN+U single point with electric field gradients (14 atoms, 270 k-points, spin-polarised): 35 s on 16 vCPUs (AMD EPYC).", "r²SCAN+U single point (14 atoms, 270 k-points, spin-polarised): 47 s on 16 vCPUs (AMD EPYC).", "Together these used 22 vCPU-minutes."]}}